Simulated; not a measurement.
{"formula": "AgFeOSe", "space_group": "P4/nmm", "property": "Bader charges", "method": {"name": "r²SCAN, with Bader's analysis of the density", "program": "our DFT code", "known_error": "In our tests on over 100 crystals, our DFT code's and VASP's mean charges of an element differed by 0.01 e in the median, and by about 0.3 e at most, in perchlorates, where our DFT code's match a calculation with all the electrons."}, "notes": ["A Bader charge is not an oxidation state: in a salt it's usually smaller, and in an alloy it also counts how the atoms share the space.", "Our own script averages the atoms' charges, and gives any maximum of the density on a bond between two like atoms of a non-metal or metalloid to those atoms.", "The remaining notes are on the crystal's structure and ground state.", "r²SCAN can choose the wrong magnetic order, or give one to a crystal that really has none."], "caution": "The crystal's structure or ground state is in some doubt; see the notes after the results.", "structure": {"origin_choice": 2, "cell": {"a": 3.813, "c": 9.371}, "sites": [["Ag", "2c", 0.25, 0.25, 0.3593], ["Fe", "2c", 0.25, 0.25, 0.9295], ["O", "2a", 0.75, 0.25, 0], ["Se", "2c", 0.25, 0.25, 0.6772]], "relaxed_in": "r²SCAN", "starting_structure": "a calculated one from the Open Quantum Materials Database"}, "values": {"mean_charges_e": {"Ag": 0.4, "Fe": 1.55, "O": -1.27, "Se": -0.68}, "mean_basin_volumes_Å3": {"Ag": 20.0, "Fe": 9.9, "O": 13.2, "Se": 24.9}}, "ground_state": {"method": "r²SCAN", "program": "our DFT code", "energy_above_hull_meV_per_atom": 63, "magnetic_order": "antiferromagnetic"}, "notes_on_the_results": {"notes": ["The remaining notes are on the crystal's structure and ground state.", "The crystal's relaxation began in space group Aem2 with 8 atoms in the primitive cell, and ended within 0.03 Å of the higher symmetry of space group P4/nmm.", "Without a U, the gap in r²SCAN of a compound with moments on an open d shell can be several times too narrow."]}, "run_times": {"this_property": ["Our DFT code, r²SCAN single point with Bader charges (16 atoms, 336 k-points, spin-polarised): 46 s on 16 vCPUs (AMD EPYC)."]}}